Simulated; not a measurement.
{"formula": "LaSc2Pd9", "space_group": "P4/mmm", "property": "electric field gradients and quadrupole couplings", "method": {"name": "r²SCAN", "program": "dft", "known_error": "In our tests on 74 crystals, 83 quadrupole couplings of various elements lay typically 10% from the measured ones, and within 25% four times in five, though small ones can be far off."}, "caution": "Some of these results are doubtful; see the notes after them.", "structure": {"cell": {"a": 4.068, "c": 12.06}, "sites": [["La", "1a", 0, 0, 0], ["Sc", "2g", 0, 0, 0.3412], ["Pd", "1c", 0.5, 0.5, 0], ["Pd", "2e", 0, 0.5, 0.5], ["Pd", "2h", 0.5, 0.5, 0.3391], ["Pd", "4i", 0, 0.5, 0.1808]], "relaxed_in": "r²SCAN", "starting_structure": "a calculated one from the Alexandria database"}, "values": {"sites": null}, "ground_state": {"method": "r²SCAN", "program": "dft", "energy_above_hull_meV_per_atom": 11, "magnetic_order": "none"}, "notes_on_the_results": {"notes": ["The gradients are for atoms at rest. Vzz is the tensor's principal value of largest size, in 10²¹ V/m², and η its asymmetry. C_Q is the size of eQVzz/h, for ⁴⁵Sc, which has spin 7/2 and Q = −220 mb (Stone, IAEA, INDC(NDS)-0833, 2021). A site's number counts its element's sites in the structure's order. None is given as a value, since a gradient at Sc didn't settle.", "The gradient at Sc didn't settle, since its Vzz of about −0.12 changes by 0.04 on a coarser mesh of k-points.", "Vzz at other sites: La −2.65, Pd1 −15.6, Pd2 −9.27, Pd3 −7.43, Pd4 −11.3.", "At another element's site that isn't called unsure, a coarser mesh of k-points may change the gradient by up to a quarter, or by 0.04 × 10²¹ V/m² where it is small."]}, "run_times": {"this_property": ["r²SCAN single point with electric field gradients (12 atoms, 968 k-points): 13 s on 16 vCPUs (AMD EPYC).", "r²SCAN single point with electric field gradients (12 atoms, 432 k-points): 32 s on 4 vCPUs (AMD EPYC).", "Together these used 5.6 vCPU-minutes."]}}